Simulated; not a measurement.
{"formula": "C12H10O2S2", "space_group": "P2_1/c", "property": "spin–orbit splittings at the band edges", "method": {"name": "r²SCAN with spin–orbit coupling", "program": "dft", "known_error": "In our tests on 11 semiconductors with no atom heavier than tellurium, r²SCAN's split-off energies were typically 5% under the measured ones (in Carrier and Wei, arXiv:cond-mat/0403409), while its gaps are usually too narrow, and its spin splittings have had only one test against measurement (Sakano et al., arXiv:1205.3005)."}, "notes": ["The bands, and so the gap, were made self-consistent with spin–orbit coupling, with no atom moved.", "The crystal has an inversion, which with time reversal keeps every level twofold, so no band's spins are split.", "Coordinates of k are in the reciprocal axes of the conventional cell."], "caution": "The crystal's structure or ground state is in some doubt; see the notes after the results.", "structure": {"cell": {"a": 9.324, "b": 4.941, "c": 13.679, "beta": 122.14}, "sites": [["C", "4e", 0.0717, 0.0894, 0.006], ["C", "4e", 0.1532, 0.221, 0.6008], ["C", "4e", 0.2542, 0.5581, 0.2745], ["C", "4e", 0.2741, 0.0299, 0.6154], ["C", "4e", 0.3288, 0.6296, 0.2144], ["C", "4e", 0.3413, -0.004, 0.5386], ["H", "4e", 0.2386, 0.5322, 0.949], ["H", "4e", 0.2731, 0.6464, 0.3527], ["H", "4e", 0.4086, 0.1779, 0.5392], ["H", "4e", 0.4201, 0.7915, 0.2397], ["H", "4e", 0.4276, 0.6765, 0.0671], ["O", "4e", 0.1127, 0.0678, 0.9345], ["S", "4e", 0.1136, 0.1988, 0.7109]], "relaxed_in": "r²SCAN+rVV10", "starting_structure": "a measured one from the Crystallography Open Database"}, "values": {"r²SCAN_gap_without_the_coupling_eV": 1.86, "r²SCAN_gap_with_the_coupling_eV": 1.85, "valence_top_at": "zone-boundary point k = (0.5, 0.5, −0.5)", "conduction_bottom_at": "zone-boundary point k = (0.5, 0, 0)", "valence_spin_splitting_meV": 0, "valence_spin_splitting_coefficient_α_eV_Å": 0, "conduction_spin_splitting_meV": 0, "conduction_spin_splitting_coefficient_α_eV_Å": 0}, "ground_state": {"method": "r²SCAN+rVV10", "program": "dft", "energy_above_hull_meV_per_atom": 209, "magnetic_order": "none"}, "notes_on_the_results": {"notes": ["Without the coupling, neither edge is a threefold level that lies clear of the other bands, so no split-off energy is given.", "The remaining notes are on the crystal's structure and ground state.", "Its volume ends 9% smaller than in the measured structure from which it began. The calculation leaves out thermal and zero-point expansion.", "In our tests on crystals of molecules, so narrow a gap in r²SCAN+rVV10 was typically 25 to 40% narrower than HSE06's, which may itself be too narrow."]}, "run_times": {"this_property": ["r²SCAN single point, 2 runs (52 atoms): 5 s (24 k-points) and 12 s (84 k-points) on 16 vCPUs (AMD EPYC).", "r²SCAN single point with band energies, 3 runs (52 atoms, 24 k-points): from 8 s (bands at 10 k-points) to 14 s (bands at 50 k-points) on 16 vCPUs (AMD EPYC), summing to 35 s.", "r²SCAN+SOC single point with band energies (52 atoms, 24 k-points, with a search for the band edges over many further k-points): 25 s on 16 vCPUs (AMD EPYC).", "Together these used 21 vCPU-minutes."]}}